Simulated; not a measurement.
{"formula": "KYbSiS4", "space_group": "P2_1", "property": "Bader charges", "method": {"name": "r²SCAN, with Bader's analysis of the density", "program": "our DFT code", "known_error": "In our tests on over 100 crystals, our DFT code's and VASP's mean charges of an element differed by 0.01 e in the median, and by about 0.3 e at most, in perchlorates, where our DFT code's match a calculation with all the electrons."}, "notes": ["A Bader charge is not an oxidation state: in a salt it's usually smaller, and in an alloy it also counts how the atoms share the space.", "Our own script averages the atoms' charges, and gives any maximum of the density on a bond between two like atoms of a non-metal or metalloid to those atoms.", "The values leave out spin–orbit coupling.", "The remaining notes are on the crystal's structure and ground state.", "r²SCAN binds trivalent Yb too weakly, by about 0.6 eV for each Yb atom beyond its usual error, and divalent YbCl₂ by 0.4, in our tests against measurement. It also puts Yb's filled 4f levels too high, which narrows the gap of a compound of divalent Yb or closes it.", "Beside the open 4f shell of trivalent Ce, Eu or Yb, the gap in r²SCAN usually opens at the 4f levels, and was 4 to 8 times too narrow in our tests on five oxides.", "r²SCAN can choose the wrong magnetic order, or give one to a crystal that really has none."], "caution": "The crystal's structure or ground state is in some doubt; see the notes after the results.", "values": {"mean_charges_e": {"K": 0.86, "Yb": 1.88, "Si": 2.72, "S": -1.36}, "mean_basin_volumes_Å3": {"K": 22.2, "Yb": 14.8, "Si": 5.3, "S": 32.5}}, "structure": {"cell": {"a": 6.398, "b": 6.619, "c": 8.54, "beta": 107.35}, "sites": [["K", "2a", 0.2347, 0, 0.4359], ["Yb", "2a", 0.2658, 0.97, 0.947], ["Si", "2a", 0.2797, 0.5182, 0.1737], ["S", "2a", 0.0735, 0.5758, 0.9329], ["S", "2a", 0.0827, 0.5195, 0.3313], ["S", "2a", 0.4779, 0.2479, 0.7804], ["S", "2a", 0.4717, 0.2515, 0.1973]], "relaxed_in": "r²SCAN", "starting_structure": "a measured one from the Crystallography Open Database"}, "ground_state": {"method": "r²SCAN", "program": "our DFT code", "energy_above_hull_meV_per_atom": 0, "magnetic_order": "antiferromagnetic"}, "notes_on_the_results": {"notes": ["The remaining notes are on the crystal's structure and ground state.", "Learned potentials relaxed some other structures of this formula and put them higher, and DFT didn't calculate them, so one may still be lower."]}, "run_times": {"this_property": ["Our DFT code, r²SCAN single point with Bader charges (28 atoms, 63 k-points, spin-polarised): 2.0 min on 16 vCPUs (AMD EPYC)."]}}